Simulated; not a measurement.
{"formula": "UWO5", "space_group": "P222_1", "property": "orbital make-up of the electronic states", "method": {"name": "r²SCAN+U (U = 1 eV on uranium and 3 eV on W), with Löwdin's projections of the states", "program": "dft", "known_error": "We haven't tested it with a U on an f shell, and without a U another choice of orbitals often changes a share by 10 to 60% of itself, and typically moves a centre by 0.1 eV, or by 0.3 for an early metal's d and 0.7 for a metal's p."}, "notes": ["The DFT code projects the states on free atoms' orbitals, made orthogonal by Löwdin's method, and our own script averages over energy, so counts and shares are approximate.", "A shell's centre is the mean energy of the middle 80% of its filled states, over all its element's atoms, and its marks are the means around their 10% and 90% points. Its count includes its share of the bonds, so a formally empty shell has one too.", "What a shell has below the lowest energy that is counted, as in the 2s bands of N, O and F, is left out, so its count can be short.", "Energies are from the valence-band top, and states are counted down to −12 eV. A shell may have gaps between its marks, so its centre is a mean and needn't be a level. Weight in a distant band can pull a mark far out, and the centre too.", "The U lowers the filled states of the shell that it acts on and raises the empty ones, so these figures depend on its size.", "In reality the 5f states of U are much changed by spin–orbit coupling and by correlation, which are left out, so their figures are only a rough guide.", "The shares of the highest filled and the lowest empty state are means over any states that are degenerate with them. Those within 0.3 eV can differ, since a flatter band nearby can outweigh that state.", "The rest of the states lies in shells that aren't named, such as most elements' outer s, or in no orbital, as between the atoms. Most metals' empty p shells aren't projected on, so their neighbours' counts and shares take in part of that weight.", "The d shell of U is wide enough to take in part of the neighbours' states, so its weight in the filled states can be too high.", "These states are calculated without spin–orbit coupling, which would split W 5d.", "The remaining notes are on the crystal's structure and ground state.", "The ground state's moments on uranium are the spins alone, without the orbital moments that spin–orbit coupling brings. The real moments on uranium, and their order, may be quite different, or they may vanish.", "The gap in r²SCAN+U may be too narrow, but a U on Mo or W can also open a gap in a crystal that is really a metal.", "The magnetic orders were compared without spin–orbit coupling, which is strong on W, and can change which is lowest.", "r²SCAN+U can choose the wrong magnetic order, or give one to a crystal that really has none."], "caution": "The crystal's structure or ground state is in some doubt; see the notes after the results.", "structure": {"cell": {"a": 4.108, "b": 6.438, "c": 7.42}, "sites": [["U", "2c", 0, 0.4589, 0.25], ["W", "2a", 0.9036, 0, 0], ["O", "2a", 0.4819, 0, 0], ["O", "2c", 0, 0.0852, 0.25], ["O", "2d", 0.5, 0.4531, 0.25], ["O", "4e", 0.0078, 0.3, 0.541]], "relaxed_in": "r²SCAN+U (U = 1 eV on uranium and 3 eV on W)", "starting_structure": "a calculated one, made by putting other elements into a structure from the Materials Project or the Crystallography Open Database and relaxing it with the learned potential PET-OMat"}, "values": {"filled_shells": {"U 6d": {"electrons_per_atom": 1.5, "centre_eV": -5.41, "lower_mark_eV": -6.9, "upper_mark_eV": -3.9}, "U 5f": {"electrons_per_atom": 2.5, "centre_eV": -2.8, "lower_mark_eV": -5.1, "upper_mark_eV": -1.1}, "W 5d": {"electrons_per_atom": 3.3, "centre_eV": -5.31, "lower_mark_eV": -7.4, "upper_mark_eV": -0.6}, "O 2p": {"electrons_per_atom": 4.7, "centre_eV": -4.58, "lower_mark_eV": -6.8, "upper_mark_eV": -2.9}}, "shares_within_0.3_eV_of_the_valence_band_top_percent": {"W 5d": 53, "O 2p": 28, "U 5f": 13, "U 6d": 2, "the rest": 4}, "shares_within_0.3_eV_of_the_conduction_band_bottom_percent": {"U 5f": 86, "O 2p": 6, "W 5d": 4, "U 6d": 3, "the rest": 2}, "shares_of_the_highest_filled_state_percent": {"W 5d": 44, "O 2p": 28, "U 5f": 23, "U 6d": 1, "the rest": 4}, "shares_of_the_lowest_empty_state_percent": {"U 5f": 89, "O 2p": 5, "U 6d": 2, "W 5d": 1, "the rest": 2}, "other_spins_edge_below_the_valence_band_top_eV": 0.26, "other_spins_edge_above_the_conduction_band_bottom_eV": 0.03, "top_and_bottom_have_opposite_spins": false}, "ground_state": {"method": "r²SCAN+U", "program": "dft", "energy_above_hull_meV_per_atom": 22, "magnetic_order": "ferrimagnetic", "kind_of_order_is_decided_in_this_method": false}, "notes_on_the_results": {"notes": ["The remaining notes are on the crystal's structure and ground state.", "The magnetic order is undecided, since the runs disagree on how the lowest states rank.", "An order of the f orbitals shifts atoms by up to 0.03 Å, which is averaged out in the structure that is given.", "The electrons with a U may settle in several states, and this is the lowest that a search found in this cell."]}, "run_times": {"this_property": ["r²SCAN+U single point with density of states (28 atoms, 80 k-points, 576-point k-mesh for the density of states, spin-polarised): 12 min on 16 vCPUs (Intel Xeon)."]}}